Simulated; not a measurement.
{"formula": "Ac3Al4Sn2", "space_group": "C2/m", "property": "electric field gradients and quadrupole couplings", "method": {"name": "r²SCAN", "program": "dft", "known_error": "In our tests on 74 crystals, 83 quadrupole couplings of various elements lay typically 10% from the measured ones, and within 25% four times in five, though small ones can be far off."}, "notes": ["The gradients are for atoms at rest. Vzz is the tensor's principal value of largest size. A coupling is the size of eQVzz/h, for the isotope's tabulated quadrupole moment Q (Stone, IAEA, INDC(NDS)-0833, 2021). A site's number counts its element's sites in the structure's order.", "Spin–orbit coupling is left out, which can move the gradients at and beside Sn. In our tests it moved some heavy elements' by next to nothing, and Bi's in Bi₂Se₃ by over half.", "We haven't compared a gradient at Ac1 and Ac2 with measurement, so the known error doesn't cover it."], "caution": "Some of these results are doubtful; see the notes after them.", "values": {"sites": {"Ac1": {"Vzz_1e21_V_per_m2": -9.04, "asymmetry": 0.93}, "Ac2": {"Vzz_1e21_V_per_m2": 7.63, "asymmetry": 0.56}, "Al1": {"Vzz_1e21_V_per_m2": 1.03, "asymmetry": 0.25, "Vzz_axis": "along b", "isotope": "27Al", "quadrupole_coupling_size_MHz": 3.64, "highest_NQR_line_MHz": 1.08}, "Al2": {"Vzz_1e21_V_per_m2": 1.14, "asymmetry": 0.95, "Vzz_axis": "towards a neighbouring Sn", "isotope": "27Al", "quadrupole_coupling_size_MHz": 4.05, "highest_NQR_line_MHz": 1.08}, "Sn": {"Vzz_1e21_V_per_m2": -6.93, "asymmetry": 0.0}}}, "structure": {"cell": {"a": 12.41, "b": 4.564, "c": 9.242, "beta": 98.75}, "sites": [["Ac", "2a", 0, 0, 0], ["Ac", "4i", 0.3351, 0, 0.3304], ["Al", "4i", 0.0491, 0, 0.3901], ["Al", "4i", 0.2714, 0, 0.949], ["Sn", "4i", 0.3852, 0, 0.7216]], "relaxed_in": "r²SCAN", "starting_structure": "a calculated one from the Alexandria database"}, "ground_state": {"method": "r²SCAN", "program": "dft", "energy_above_hull_meV_per_atom": 0, "magnetic_order": "none"}, "notes_on_the_results": {"notes": ["By Löwdin's projections, Al1's p orbital along the axis of Vzz holds 0.66 electrons, and the two across it 0.79 each on average; Al2's p orbital along the axis of Vzz holds 0.68 electrons, and the two across it 0.80 each on average. These counts move charge from anions to cations, so they compare only between sites with like neighbours, and to about 0.03 electron. In our tests an imbalance of under 0.2 electron followed the gradient poorly.", "At Ac1, Ac2 and Sn, a coarser mesh of k-points may change the gradient by up to a quarter, or by 0.04 × 10²¹ V/m² where it is small.", "Where the asymmetry is near 1, Vzz's sign and axis say little."]}, "run_times": {"this_property": ["r²SCAN single point with electric field gradients, 2 runs (9 atoms): 17 s (800 k-points) and 58 s (1,620 k-points) on 16 vCPUs (Intel Xeon).", "r²SCAN single point (9 atoms, 384 k-points): 13 s on 16 vCPUs (Intel Xeon).", "Together these used 23 vCPU-minutes."]}}